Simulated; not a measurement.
{"formula": "Ba3U2VO9", "space_group": "P-3m1", "property": "magnetic ordering temperature, exchange couplings and magnons", "method": {"name": "r²SCAN+U (U = 1 eV on uranium and 1 eV on V) fit to collinear orders' energies, with a classical Monte Carlo", "program": "The DFT code and UppASD 6.0.2", "known_error": "On oxides and fluorides with a U it was mostly too low, and came within a quarter of the measured ordering temperature for 7 of 9 in our first test but only 1 of 11 in a second, where it gave 0.1 to 2 times the measured one, and it was far too high for a ferromagnetic iodide."}, "notes": ["The couplings are from the energies of collinear orders, with the relaxed crystal held. 14 runs were made, in cells of up to 30 atoms. The k-meshes have 45 to 100 points.", "The Curie–Weiss temperature is much rougher than an ordering temperature, and can have the wrong sign where couplings compete.", "With a U the couplings and magnons may still be too strong. Classical spins order too low, which can hide that in the temperature.", "The remaining notes are on the crystal's structure and ground state.", "The ground state's moments on uranium are the spins alone, without the orbital moments that spin–orbit coupling brings. The real moments on uranium, and their order, may be quite different, or they may vanish.", "In our tests on oxides, the gap in r²SCAN with a U missed measured ones by 0.5 eV on average, and was about as often too wide as too narrow.", "With spin–orbit coupling a gap in r²SCAN+U is usually too narrow, so it needn't be nearer the real one than the gap without.", "r²SCAN+U can choose the wrong magnetic order, or give one to a crystal that really has none."], "caution": "Some of these results are doubtful; see the notes after them.", "values": {"neel_temperature_K": null}, "structure": {"cell": {"a": 6.039, "c": 7.461}, "sites": [["Ba", "1a", 0, 0, 0], ["Ba", "2d", "1/3", "2/3", 0.3484], ["U", "2d", "1/3", "2/3", 0.8214], ["V", "1b", 0, 0, 0.5], ["O", "3e", 0.5, 0, 0], ["O", "6i", 0.1659, 0.8341, 0.6649]], "relaxed_in": "r²SCAN+U (U = 1 eV on uranium and 1 eV on V)", "starting_structure": "a calculated one from the Alexandria database"}, "ground_state": {"method": "r²SCAN+U", "program": "dft", "energy_above_hull_meV_per_atom": 7, "magnetic_order": "antiferromagnetic"}, "notes_on_the_results": {"notes": ["Because of the f moments of U, none of the figures below is given as a value.", "They are fitted to E = −Σ J e·e over pairs of unit vectors, so a positive J favours parallel spins. There are 7 couplings, out to 7.4 Å, which take in those of longer bonds. Of the couplings, 2 are too small to tell from none, and taken as none. The fit misses the energies by 0.06 meV per spin, where those energies span 15 meV per spin. The spins are U 1.0 and V 3.0 μB, by the orders' net moments. Spin–orbit coupling is left out, and the functional describes the f moments of U badly, so what follows may be far from the truth.", "The chief couplings in meV, each with the first atom's number of such neighbours and how their spins lie: U–V +2.82 (3 at 4.23 Å, parallel), +0.10 (3 at 6.15 Å, opposed); U–U −2.02 (3 at 4.39 Å, opposed), −0.10 (3 at 5.93 Å, parallel); V–V +0.54 (6 at 6.04 Å, parallel).", "All of one atom's couplings add up to: U +13.9, V +19.6 meV. In such a sum each counts as positive where it favours this order. In the model, parallel spins lie 3.6 meV per spin above this order, with the structure held.", "In the model this order is stable against every small turn, so no spiral, canting or other order lies lower.", "In a classical Monte Carlo (UppASD) it orders at 44 K, against 62 K in mean field. The Curie–Weiss temperature is +43 K for these classical spins.", "Magnons, by UppASD's linear spin-wave theory without anisotropy: their band is 34 meV wide, and long waves travel at 2.9 km/s.", "With the same couplings, quantum spins that all had one S would have mean-field and Curie–Weiss temperatures (S + 1)/S times as large as these classical ones. But the model's moments differ in size, and if the real spins do too, no such factor holds."]}, "run_times": {"this_property": ["r²SCAN+U single point, 11 runs (30 atoms, spin-polarised): from 15 s (50 k-points) to 83 s (48 k-points) on 16 vCPUs, summing to 7.5 min.", "r²SCAN+U single point, 3 runs (15 atoms, 100 k-points, spin-polarised): 39 to 59 s each on 4 vCPUs (Intel Xeon), summing to 2.4 min.", "UppASD, classical Heisenberg Monte Carlo temperature scan with the model's ground state and spin waves (6 spins and 42 couplings per cell, supercells of some thousands of spins): 21 s on 16 vCPUs (Intel Xeon).", "Together these used 2.2 vCPU-hours."]}}